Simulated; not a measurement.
{"formula": "CaNiGa6", "space_group": "P4/mmm", "property": "surface energy and work function", "of": {"face": "(1 0 2)", "termination": "Ga, with 2 Ga at 0.40 Å beneath it as cut"}, "method": {"name": "r²SCAN on a slab", "program": "dft", "known_error": "In our r²SCAN tests, work functions were 0.2 eV too low on average and up to 0.7 (37 faces of 16 crystals), and five elements' mean surface energies within 21% of measurement; compounds' are untested."}, "notes": ["The slab has no spin, so any moment that Ni would take up at the face is left out.", "The surface stress is rough: in our test on one face of a metal, it went from 0.8 to 1.9 N/m with the mesh and the thickness.", "The cut breaks 20.6 Ca–Ga (3.19 to 3.43 Å), 16.5 Ga–Ga (2.41 to 2.96 Å) and 4.1 Ni–Ga (2.47 Å) bonds per nm², for the two new faces together.", "The slab is bare and stoichiometric. A learned potential (PET-OMat) chose its cut and starting positions, from which r²SCAN relaxed it. A reconstruction may have been missed, and no other thickness was tried."], "values": {"surface_energy_J_per_m2": 0.92, "work_function_eV": 4.32, "tensile_surface_stress_averaged_over_directions_N_per_m": 1.1, "outer_atoms_move_out_from_slab_middle_A": {"Ga": -0.34}}, "structure": {"cell": {"a": 4.18, "c": 8.065}, "sites": [["Ca", "1a", 0, 0, 0], ["Ni", "1b", 0, 0, 0.5], ["Ga", "2h", 0.5, 0.5, 0.1496], ["Ga", "4i", 0, 0.5, 0.3377]], "relaxed_in": "r²SCAN", "starting_structure": "a calculated one from the Open Quantum Materials Database", "slab": {"atoms": 32, "thickness_A": 11.6, "surface_cell": {"a": 4.18, "b": 11.62, "gamma": 90.0}}}, "ground_state": {"method": "r²SCAN", "program": "dft", "energy_above_hull_meV_per_atom": 3, "magnetic_order": "none"}, "run_times": {"this_property": ["The learned potential PET-OMat, first guess at the structure, which DFT may not use (8 atoms): 11 s on 4 vCPUs (AMD EPYC).", "The learned potential PET-OMat, screening and relaxations of candidate slabs, 3 runs (at most 112 atoms): from 30 s (1 face) to 4.9 min (12 faces) on 16 vCPUs (AMD EPYC), summing to 6.1 min.", "r²SCAN relaxation in a fixed cell, 4 runs (cell with vacuum): from 16 s (16 atoms, 81 k-points, 5 steps) to 49 s (32 atoms, 36 k-points, 6 steps) on 16 vCPUs (AMD EPYC), summing to 2.3 min.", "r²SCAN single point, 4 runs: from 18 s (16 atoms, 819 k-points) to 42 s (32 atoms, 65 k-points, cell with vacuum) on 16 vCPUs, summing to 2.2 min.", "r²SCAN single point, 4 runs: from 44 s (8 atoms, 1,521 k-points) to 96 s (8 atoms, 1,495 k-points) on 4 vCPUs (Intel Xeon), summing to 4.4 min.", "Together these used 3.1 vCPU-hours.", "These runs were for 4 cuts of its faces together."]}}